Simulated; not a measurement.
{"formula": "EuTiF6", "space_group": "Fm-3m", "property": "magnetic ground state among collinear orders", "method": {"name": "r²SCAN", "program": "dft", "known_error": "On compounds whose moments are Eu's in our tests, it told rightly whether a magnet has a net moment or is an antiferromagnet in 40 of 65, gave a net moment to 25 of the 51 antiferromagnets, and gave moments to all 6 that have no magnetic order. Its competing phases and elements may have used any of our builds. Put on one zero, their energies agreed within 0.13 meV per atom in nine of ten, but about one magnetic run in fifty ended in another state."}, "notes": ["The moments are spins alone, and a site's is that within a sphere whose radius is about 0.4 of its atom's shortest bond.", "r²SCAN can make the volume of a compound of divalent Eu 5% too small.", "r²SCAN puts europium's filled 4f states too high, so the real gap may be much wider than r²SCAN's."], "caution": "Some of these results are doubtful; see the notes after them.", "structure": {"cell": {"a": 8.5}, "sites": [["Eu", "4a", 0, 0, 0], ["Ti", "4b", 0.5, 0.5, 0.5], ["F", "24e", 0.2772, 0, 0]], "relaxed_in": "r²SCAN", "starting_structure": "a calculated one, made by putting other elements into a structure from the Materials Project or the Crystallography Open Database and relaxing it with the learned potential PET-OMat"}, "values": {"magnetic_order": "ferromagnetic", "kind_of_order_is_decided_in_this_method": true, "net_moment_μB_per_formula_unit": 7.0, "magnetisation_T": 0.53, "site_moments_μB": {"Eu": 6.52, "Ti": 0.22}, "list_of_orders": [{"order": "parallel spins", "energy_meV_per_magnetic_atom": 0}, {"order": "spins opposed in 1/4 of the Eu–Eu pairs at 6.01 Å", "energy_meV_per_magnetic_atom": 12.9}, {"order": "spins opposed in 2/3 of the Eu–Eu pairs at 6.01 Å", "energy_meV_per_magnetic_atom": 16.3}, {"order": "spins opposed in half of the Eu–Eu pairs at 6.01 Å", "energy_meV_per_magnetic_atom": 27}]}, "ground_state": {"method": "r²SCAN", "program": "dft", "energy_above_hull_meV_per_atom": 6}, "notes_on_the_results": {"notes": ["By their coarse meshes of k-points, the list's energies can be several meV off.", "This is the lowest state found from four collinear starts. The list's distances and energies, per Eu, are from rougher runs with fewer k-points, on the structure relaxed from parallel spins. With the full k-points, and relaxed only where that promised a gain, the best other state of short period (spins opposed in 2/3 of the pairs at 6.01 Å) lies 16.6 meV per Eu higher. An order that turns over less often, as with two layers up and two down, or unevenly, as with one spin in four, lies closer to parallel spins, at +11.8 meV per Eu with the full k-points, but isn't counted as the best other state."]}}